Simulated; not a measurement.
{"formula": "AgSF", "space_group": "P-1", "property": "band gap", "method": {"name": "HSE06, without phonons or spin–orbit coupling", "program": "dft", "known_error": "In our tests HSE06 closed several narrow gaps, of up to 0.3 eV, and an optical one of 0.75 eV. A zero can also be false where the real crystal has a lower symmetry."}, "notes": ["The calculation keeps the crystal's symmetry, so it could miss a gap that needs orbitals or charges to order, or atoms to pair.", "The remaining notes are on the crystal's structure and ground state.", "r²SCAN puts Cu's and Ag's filled d levels too high, so such a compound's gap is typically 1 to 2 eV too narrow, and can close."], "structure": {"cell": {"a": 4.352, "b": 4.308, "c": 6.1, "alpha": 92.39, "beta": 94.55, "gamma": 115.51}, "sites": [["Ag", "2i", 0.1503, 0.3326, 0.2772], ["S", "2i", 0.2799, 0.8921, 0.0582], ["F", "2i", 0.2265, 0.3788, 0.6436]], "relaxed_in": "r²SCAN", "starting_structure": "a calculated one from the Alexandria database"}, "values": {"band_gap_eV": 0.0}, "ground_state": {"method": "r²SCAN", "program": "dft", "energy_above_hull_meV_per_atom": 76, "band_gap_eV": 0.0, "magnetic_order": "none"}, "notes_on_the_results": {"notes": ["The valence and conduction bands overlap, by at least 0.32 eV."]}, "run_times": {"this_property": ["HSE06 single point with band energies (6 atoms, 144 k-points, bands at 12 k-points): 20 s on 16 vCPUs (AMD EPYC).", "HSE06 single point (6 atoms, 144 k-points): 12 s on 16 vCPUs (AMD EPYC).", "Together these used 8.5 vCPU-minutes."]}}